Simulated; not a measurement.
{"defect": "interstitial O", "place": "0.3 Å into the monolayer WSe₂ from interface 1, monolayer WSe₂ under amorphous Al₂O₃", "stack": "amorphous Al₂O₃ on monolayer WSe₂", "series": ["interstitial O in a stack of amorphous Al₂O₃ on monolayer WSe₂, by its depth at interface 1, monolayer WSe₂ under amorphous Al₂O₃"], "model": "The clean cell has 220 atoms and is 13.2 × 11.4 Å in the plane. It repeats 6 Å of monolayer WSe₂ and 13 Å of amorphous Al₂O₃, with no vacuum. The periodic stack alternates unstrained monolayer WSe₂ with amorphous Al₂O₃, whose outermost O atoms are 11 Å apart, across van der Waals gaps. The oxide's faces have 2.7 H atoms per nm², in six hydroxyl groups and one water molecule that is bound to Al. The oxide was melted and quenched alone, between flat walls, on the learned potential NEP89, and then annealed on the learned potential PET-MAD, while a restraint kept the film from polarising along the normal. This one was chosen from 8 that r²SCAN+rVV10 relaxed, by their energies, gaps, built-in fields and odd coordinations. r²SCAN+rVV10 aged it by keeping whichever of 126 local disturbances lowered it, and relaxed its atoms and its period. It is one model of many possible local structures.", "method": "Plane-wave PAW DFT in our DFT code, with waves that fade out about a cutoff of 510 eV and end at 561, the one k-point (¼, ¼, ¼) and 0.01 eV of Gaussian smearing. The meta-GGA r²SCAN and the screened hybrid HSE06 each relaxed all the atoms, at a fixed lattice. In this stack r²SCAN has rVV10 and HSE06 has D3(BJ), and the others have no dispersion. In the model that corrects for periodic images, the sheet has its bulk crystal's permittivities over one layer's spacing, and a further 0.6 Å of vacuum, with smoothed edges, parts it from the insulator on each side. That width was fitted to the far atoms' potentials in 58 charged states of such stacks with glasses, and in five with h-BN. The learned potential PET-MAD, which knows no charge, relaxed 80 starts near this site and proposed 23 forms. Rough neutral single points, and then the relaxed states' orbitals, suggested which charges could be stable with the Fermi level between about -0.3 and 2.0 eV on HSE06's scale below. No charge past ±4 was tried, nor past ±2 in a cell that differs from the clean one only by an O atom or an added H. r²SCAN relaxed the likeliest forms, and some that were built by rule, with the charge +1, 0, −1 or −2. In each charge that it held, it also relaxed any new form among the lowest two that another learned potential found from those forms and 32 or more distortions. That search had two rounds, whose starts and forms are counted together, repeats included. The second had more and other distortions, and handed up to twice as many forms to r²SCAN. HSE06 relaxed the lowest of them and further starts, with the charge +1, 0, −1 or −2. Each charge's lowest state was then solved again, in every functional, with a free spin and a search for lower electronic states. A charge counts only if it stays at the defect. Its periodic images are removed by this study's own solution of Komsa and Pasquarello's model, with a Gaussian charge and a fitted dipole between layers of calculated permittivity, lined up at the far atoms. As a check, HSE06 relaxed each state again in a cell of twice the area, without that search. A layer's band edges are calculated apart, in the same functional on a k-mesh, and lined up by the potential at its inner atoms. They are the bulk material's, and lack a thin layer's confinement, though a monolayer's are those of the lone sheet. A crystal's have r²SCAN's shift from spin–orbit coupling, which nothing else has, and a glass's lie in the tails of its bands. No energy has vibrations or temperature.", "known_errors": "Against 10 measured levels of dangling bonds at Si and SiC under SiO₂, HSE06 was 0.58 eV off on average (28% of the gap). That failed our check, as it did no better between like cases than predicting no change. On Si its +1/0 levels were on average 0.31 eV too low (28%), and its 0/−1 levels 0.13 eV too high (12%). On SiC those of a C adatom over a second-layer C, which may not be the measured centre, were 2.01 eV too high (62%). Against 46 measured levels of main-group defects in bulk crystals, placed in the middle of such stacks' channels, HSE06 gave a value for 43, and was 0.13 eV off on average (7% of the gap). That missed our marks, but beat predicting no change between like cases. Against 24 measured levels of transition metals placed likewise, HSE06 was 0.18 eV off on average (13% of the gap). That passed our check. Against 9 measured levels in insulators, which are less surely assigned, HSE06 gave a value for 7, and was 0.54 eV off on average (8% of the insulator's calculated gap), mostly too low. That missed our marks, but beat predicting no change between like cases. Against 36 measured valence offsets at insulators, HSE06 was 0.73 eV off on average (36% of their size), mostly too low. That missed our marks, but beat predicting no change between like cases. HSE06's isotropic hyperfine couplings were a median of 22% from 9 measured ones. That missed our marks, but beat predicting no change between like cases. A 4×4 k-mesh moved r²SCAN's formation energies of seven defects by up to 0.03 eV (about 1%) in a stack on Si that is 12 Å wide, and a Si vacancy's by 0.18 eV (about 5%) in one of 11 Å. The search for forms had one round unless the method says two, and it can miss a lower one, above all in a glass. After one round, a harder search put some charge over 0.1 eV lower in r²SCAN in 18 of 70 random defects, by 0.55 eV on average (19% of those formation energies) and up to 1.3. After two, a third round did so in 8 of 50 others, by 0.47 eV on average (23% of those formation energies) and up to 1.0. A state with fewer than two unpaired electrons had our DFT code's light search for lower electronic states, and its standard one lowered none of 180 such states. In 139 defects, VASP's r²SCAN levels on the same structures differed by 0.02 eV on average (0.8% of the first layer's HSE06 gap).", "notes": ["In charge −1 the atoms ended in different forms in HSE06 and r²SCAN, so part of their difference is one of structure.", "In HSE06's charge −1 the stack has rebonded well beyond the defect, and an atom over 5 Å away has moved by over 1 Å. Its energy and levels include that rearrangement.", "In HSE06's charge −1 the whole sheet has slid along the film, as only so small a cell allows. That is in its energy.", "In HSE06's charge −2 one of the stack's own H atoms has left its bond (O154–H214), which makes another defect. Its energy and levels include that reaction.", "In HSE06's charge −1 and −2 the added atom has pushed one of the stack's own over 2 Å away. The place given is the added atom's, and the trap may lie several Å from it.", "In HSE06's charge −1 the atoms that have moved or rebonded reach nearly or right across the cell, so that form may need its own periodic images. ", "At a level outside the gap of monolayer WSe₂, one of the two charges would in time give its carrier to those bands. It stays at the defect here, since this thin cell's gap is wider or its own atoms hold it."], "conventions": "Edges, levels and orbitals count from each functional's own valence edge of monolayer WSe₂, where that layer comes nearest to the defect. A formation energy has the Fermi level there, and exchanges atoms with O₂ molecules. Atoms keep their numbers in the clean stack. The near atoms' places count from the defect's centre, with z across the layers. Each is at its periodic image nearest that, so a bond may cross the cell's edge. An IAO charge is an atom's charge in our DFT code's intrinsic atomic orbitals. A distortion leaves out any shift of the whole sheet against the film.", "band_edges_eV": {"HSE06": {"monolayer WSe₂": {"valence": 0.0, "conduction": 1.75}, "amorphous Al₂O₃": {"valence": -2.42, "conduction": 3.02}}, "HISS": {"monolayer WSe₂": {"valence": 0.0, "conduction": 1.82}, "amorphous Al₂O₃": {"valence": -3.02, "conduction": 3.49}}, "TASK": {"monolayer WSe₂": {"valence": 0.0, "conduction": 1.49}, "amorphous Al₂O₃": {"valence": -1.91, "conduction": 4.21}}, "r²SCAN": {"monolayer WSe₂": {"valence": 0.0, "conduction": 1.41}, "amorphous Al₂O₃": {"valence": -1.76, "conduction": 2.53}}}, "lowest held charges as the Fermi level rises through the gap of monolayer WSe₂": {"HSE06": ["0", "−2"], "HISS": ["0", "−2"], "TASK": ["0", "−2"], "r²SCAN": ["0", "−2"]}, "charge_transition_levels": [{"charges": "0/−1", "eV": {"HSE06": 1.03, "HISS": 1.14, "TASK": 1.21, "r²SCAN": 0.95}, "against monolayer WSe₂": {"in the gap": ["HSE06", "HISS", "TASK", "r²SCAN"]}, "in_HSE06": {"both_charges_can_be_the_lowest": false, "mass_weighted_distortion_angstrom_root_u": 25.1, "note": "The two charges differ in their bonds, so the distortion and any relaxation energy include that rebonding, which may have a barrier.", "from the edges of monolayer WSe₂, eV": {"over_valence": 1.03, "under_conduction": 0.72}, "from the edges of amorphous Al₂O₃, eV": {"over_valence": 3.45, "under_conduction": 1.99}, "at the fixed atoms of charge −1": {"vertical_level_eV": 0.2, "relaxation_energy_eV": 0.83}}}, {"charges": "0/−2", "eV": {"HSE06": 0.22, "HISS": 0.24, "TASK": 0.15, "r²SCAN": 0.03}, "against monolayer WSe₂": {"in the gap": ["HSE06", "HISS", "TASK", "r²SCAN"]}, "in_HSE06": {"both_charges_can_be_the_lowest": true, "mass_weighted_distortion_angstrom_root_u": 20.0, "note": "The two charges differ in their bonds, so the distortion and any relaxation energy include that rebonding, which may have a barrier.", "from the edges of monolayer WSe₂, eV": {"over_valence": 0.22, "under_conduction": 1.53}, "from the edges of amorphous Al₂O₃, eV": {"over_valence": 2.65, "under_conduction": 2.79}, "eV in a cell of twice the area": 0.29}}, {"charges": "−1/−2", "eV": {"HSE06": -0.58, "HISS": -0.66, "TASK": -0.91, "r²SCAN": -0.89}, "against monolayer WSe₂": {"under the valence edge": ["HSE06", "HISS", "TASK", "r²SCAN"]}, "in_HSE06": {"both_charges_can_be_the_lowest": false, "note": "The two charges differ in their bonds, so the distortion and any relaxation energy include that rebonding, which may have a barrier.", "from the edges of monolayer WSe₂, eV": {"over_valence": -0.58, "under_conduction": 2.33}, "from the edges of amorphous Al₂O₃, eV": {"over_valence": 1.84, "under_conduction": 3.6}, "at the fixed atoms of charge −1": {"vertical_level_eV": 1.64, "relaxation_energy_eV": 2.22}}}], "U = E(q+1) + E(q−1) − 2E(q), in eV, by q": {"−1": {"HSE06": -1.61, "HISS": -1.8, "TASK": -2.11, "r²SCAN": -1.84}}, "charge_states": [{"charge": "0", "formation_energy_eV": {"HSE06": -0.36, "HISS": -0.2, "r²SCAN": -0.49}, "in_HSE06": {"net_spin_moment_mu_B": 0, "atoms": [{"atom": "O221", "bonds_angstrom": {"Se21": 1.664, "Al75": 1.75}, "bond_angles_degrees": [162.1], "iao_charge": -0.84}, {"atom": "Al74", "bonds_angstrom": {"O197": 1.756, "O176": 1.758, "O167": 1.788, "O152": 1.875}, "bond_angles_degrees": [88.6, 88.7, 94.1, 109.1, 121.6, 144.3], "iao_charge": 1.34, "iao_charge_in_the_clean_stack": 1.32}, {"atom": "O200", "bonds_angstrom": {"Al88": 1.699, "Al66": 1.703}, "bond_angles_degrees": [126.7], "iao_charge": -0.92, "iao_charge_in_the_clean_stack": -0.88}, {"atom": "Al75", "bonds_angstrom": {"O201": 1.738, "O128": 1.744, "O221": 1.75, "O149": 1.788}, "bond_angles_degrees": [101.4, 105.5, 106.7, 108.0, 114.9, 118.6], "iao_charge": 1.36, "iao_charge_in_the_clean_stack": 1.35}, {"atom": "O138", "bonds_angstrom": {"Al102": 1.815, "Al104": 1.858, "Al95": 1.924}, "bond_angles_degrees": [95.3, 97.8, 155.5], "iao_charge": -0.9, "iao_charge_in_the_clean_stack": -0.87}], "new_bonds_angstrom": {"Se21–O221": 1.66, "Al75–O221": 1.75, "Al98–O114": 2.08}, "broken_bonds_angstrom": {"Al74–O200": 2.92, "Al75–O138": 2.79}, "largest_move_of_a_host_atom_angstrom": {"within 5 Å": 0.81, "beyond": 0.54}, "included_correction_for_periodic_images_eV": -0.07, "near_atoms_angstrom": {"O221": [0.0, 0.0, 0.0], "Se21": [0.22, -0.03, -1.65], "Al75": [0.25, -0.22, 1.72], "O201": [-0.58, 1.17, 2.36], "O149": [-0.72, -1.65, 2.16], "O128": [1.97, -0.24, 2.02], "Se10": [-3.03, -0.04, -1.35], "Se24": [-1.39, 2.83, -1.37], "Se7": [-1.38, -2.9, -1.37], "W20": [-1.49, -1.05, -3.07], "W35": [0.25, 1.98, -3.06], "Se36": [1.89, 2.84, -1.35], "O180": [1.92, 2.46, 1.93], "Se18": [1.9, -2.92, -1.34], "W32": [2.0, -1.04, -3.01], "Se33": [3.56, -0.03, -1.31], "Al108": [0.45, 2.69, 2.72], "Al104": [-1.22, 0.88, 4.04], "O138": [0.23, -0.18, 4.51], "O176": [4.23, -0.09, 3.11], "O167": [2.7, 1.3, 4.48], "Al102": [1.11, 1.13, 5.4], "Al95": [1.11, -1.68, 5.33], "Al74": [4.3, 0.55, 4.75], "O152": [5.64, 1.79, 4.35], "O197": [5.36, -0.14, 5.96], "Al88": [2.95, 0.19, 7.75], "Al66": [3.12, 3.15, 7.06], "O200": [3.8, 1.62, 7.41]}}, "change of HSE06's formation energy in a cell of twice the area, eV": 0.01, "higher_forms_without_the_electronic_search": {"r²SCAN": [{"eV_higher": 0.16, "net_spin_moment_mu_B": 0, "new_bonds_angstrom": {"Se10–O221": 1.71, "Al55–O201": 1.9, "Al55–O221": 1.83, "Al85–O132": 1.83, "Al98–O114": 1.97, "Al104–O175": 1.87, "Al104–O178": 2.09}, "broken_bonds_angstrom": {"Al55–O132": 3.69, "Al74–O200": 2.99, "Al85–O115": 2.95, "Al95–O150": 2.57, "Al104–O138": 2.64, "Al104–O201": 2.91}}, {"eV_higher": 0.33, "net_spin_moment_mu_B": 0, "new_bonds_angstrom": {"Se10–O221": 1.68, "O148–H214": 1.06}, "broken_bonds_angstrom": {"O154–H214": 4.85}}, {"eV_higher": 0.39, "net_spin_moment_mu_B": 0, "new_bonds_angstrom": {"Se10–O221": 1.68, "Al98–O114": 2.18, "O148–H214": 1.06}, "broken_bonds_angstrom": {"Al63–O176": 2.38, "Al74–O200": 2.85, "O154–H214": 4.89}}, {"eV_higher": 1.05, "net_spin_moment_mu_B": 0, "new_bonds_angstrom": {"Se10–O221": 1.65}}, {"eV_higher": 1.38, "net_spin_moment_mu_B": 0, "new_bonds_angstrom": {"Al55–O201": 1.98, "Al75–O221": 1.79, "Al77–O186": 2.15, "Al98–O114": 2.14, "Al104–O178": 1.96, "Al108–O221": 1.91, "O201–O221": 1.49}, "broken_bonds_angstrom": {"Al49–O164": 2.51, "Al57–O178": 2.64, "Al75–O201": 2.52, "Al95–O138": 2.74, "Al108–O201": 2.61}}, {"eV_higher": 1.41, "net_spin_moment_mu_B": 0, "new_bonds_angstrom": {"Al55–O221": 2.06, "Al77–O186": 2.25, "Al98–O114": 2.22, "Al104–O221": 1.94, "O201–O221": 1.49}, "broken_bonds_angstrom": {"Al95–O138": 2.76, "Al104–O201": 2.84}}, {"eV_higher": 1.55, "net_spin_moment_mu_B": 0, "new_bonds_angstrom": {"Al65–O221": 1.86, "Al91–O221": 1.92, "O148–O221": 1.55}}, {"eV_higher": 2.25, "net_spin_moment_mu_B": 0, "new_bonds_angstrom": {"Al75–O221": 1.81, "O201–O221": 1.53}}]}}, {"charge": "−1", "formation_energy_eV": {"HSE06": 0.67, "HISS": 0.94, "r²SCAN": 0.46}, "in_HSE06": {"net_spin_moment_mu_B": 1, "atoms": [{"atom": "O221", "bonds_angstrom": {"Al55": 1.74, "Se13": 1.892}, "bond_angles_degrees": [119.6], "iao_charge": -0.85}, {"atom": "W26", "bonds_angstrom": {"Se28": 2.509, "Se14": 2.512, "Se16": 2.513, "Se15": 2.518, "Se27": 2.529, "Se13": 2.619}, "iao_charge": 0.28, "iao_charge_in_the_clean_stack": 0.32}, {"atom": "Al55", "bonds_angstrom": {"O221": 1.74, "O210": 1.781, "O136": 1.797, "O154": 1.89, "O201": 2.141}, "iao_charge": 1.32, "iao_charge_in_the_clean_stack": 1.38}, {"atom": "O132", "bonds_angstrom": {"Al51": 1.744, "Al54": 1.805, "Al85": 2.005}, "bond_angles_degrees": [94.3, 120.3, 135.5], "iao_charge": -0.9, "iao_charge_in_the_clean_stack": -0.89}, {"atom": "Al74", "bonds_angstrom": {"O176": 1.754, "O197": 1.759, "O167": 1.783, "O152": 1.882}, "bond_angles_degrees": [88.0, 89.5, 94.7, 108.5, 122.3, 143.5], "iao_charge": 1.33, "iao_charge_in_the_clean_stack": 1.32}, {"atom": "O200", "bonds_angstrom": {"Al88": 1.699, "Al66": 1.704}, "bond_angles_degrees": [126.9], "iao_charge": -0.92, "iao_charge_in_the_clean_stack": -0.88}, {"atom": "Al104", "bonds_angstrom": {"O210": 1.834, "O209": 1.89, "O183": 1.915, "O175": 1.936, "O201": 1.991}, "iao_charge": 1.33, "iao_charge_in_the_clean_stack": 1.34}, {"atom": "O138", "bonds_angstrom": {"Al75": 1.784, "Al102": 1.834, "Al95": 1.933}, "bond_angles_degrees": [99.3, 122.3, 124.8], "iao_charge": -0.9, "iao_charge_in_the_clean_stack": -0.87}], "new_bonds_angstrom": {"Se13–O221": 1.89, "Al55–O201": 2.14, "Al55–O221": 1.74, "Al85–O132": 2.01, "Al98–O114": 1.99, "Al104–O175": 1.94}, "broken_bonds_angstrom": {"Al55–O132": 3.52, "Al74–O200": 2.89, "Al104–O138": 2.61}, "largest_move_of_a_host_atom_angstrom": {"within 5 Å": 2.4, "beyond": 2.43}, "hirshfeld_spins": {"W26": 0.36, "O221": 0.3, "Se13": 0.18}, "hyperfine_couplings_MHz": [{"atom": "Se13", "isotope": "Se-77", "isotropic": 1922.6, "principal_values": [1812.0, 1914.7, 2041.2]}, {"atom": "O221", "isotope": "O-17", "isotropic": -77.4, "principal_values": [-185.3, -24.8, -22.3]}, {"atom": "W26", "isotope": "W-183", "isotropic": 88.2, "principal_values": [64.9, 85.5, 114.2]}, {"atom": "Se14", "isotope": "Se-77", "isotropic": -10.0, "principal_values": [-27.1, -15.6, 12.7]}], "localised_orbitals": [{"eV": 0.24, "spin": "up", "filling": 1.0, "share_on_the_near_atoms": 0.46, "largest_shares": {"W26": 0.23, "Se13": 0.19, "O221": 0.17}}, {"eV": 1.65, "spin": "down", "filling": 0.0, "share_on_the_near_atoms": 0.49, "largest_shares": {"O221": 0.2, "W26": 0.19, "Se13": 0.15, "W23": 0.04}}], "included_correction_for_periodic_images_eV": 0.1, "near_atoms_angstrom": {"Se10": [-0.89, 0.02, -1.32], "O128": [1.29, -0.21, 2.07], "Al75": [-0.37, -0.15, 2.61], "Se21": [2.41, 0.03, -1.3], "O149": [-1.36, -1.55, 2.22], "O201": [-1.38, 1.28, 2.52], "W20": [0.77, -0.93, -2.97], "Se7": [0.76, -2.84, -1.32], "Se24": [0.74, 2.9, -1.31], "O221": [-2.82, 1.87, 0.28], "O180": [1.23, 2.46, 2.07], "Al108": [-0.23, 2.8, 2.83], "Se13": [-2.57, 2.84, -1.33], "W35": [2.4, 1.94, -2.95], "Al55": [-2.8, 2.72, 1.8], "O138": [-0.2, -0.29, 4.38], "O136": [-1.4, 3.84, 1.91], "O176": [3.58, -0.08, 3.1], "Al104": [-2.27, 1.3, 4.3], "W32": [4.07, -0.92, -2.95], "Se18": [4.08, -2.84, -1.32], "O167": [2.08, 1.3, 4.53], "O183": [-0.66, 2.3, 4.57], "Se36": [4.05, 2.91, -1.3], "O210": [-3.54, 2.18, 3.33], "O209": [-3.18, -0.36, 4.27], "Al102": [0.46, 1.08, 5.41], "Al95": [0.59, -1.79, 5.3], "Se33": [5.73, 0.03, -1.3], "Se27": [-0.9, -5.69, -1.36], "O154": [-4.18, 3.99, 1.62], "Al74": [3.66, 0.52, 4.75], "Se14": [-2.54, 2.86, -4.65], "Al85": [-0.77, 5.36, 2.66], "W26": [-2.53, 4.8, -3.06], "Al54": [-3.13, -4.65, 3.14], "O152": [5.01, 1.78, 4.39], "O175": [-3.24, 2.05, 5.8], "O132": [-2.28, 5.43, 3.98], "Se15": [-4.17, -5.71, -1.38], "Se28": [-0.86, -5.68, -4.68], "O197": [4.73, -0.19, 5.95], "Al88": [2.36, 0.15, 7.72], "Al66": [2.54, 3.12, 7.06], "Al51": [-2.43, 5.24, 5.71], "O200": [3.2, 1.59, 7.4], "Se16": [-4.2, -5.69, -4.68]}}, "higher_forms_without_the_electronic_search": {"HSE06": [{"eV_higher": 0.14, "net_spin_moment_mu_B": 1, "new_bonds_angstrom": {"Se10–O221": 1.89, "Al55–O201": 2.12, "Al55–O221": 1.74, "Al85–O132": 1.82, "Al98–O114": 1.97, "Al104–O175": 1.94}, "broken_bonds_angstrom": {"Al55–O132": 3.64, "Al74–O200": 2.9, "Al85–O115": 2.96, "Al104–O138": 2.63}}], "r²SCAN": [{"eV_higher": 0.57, "net_spin_moment_mu_B": 1, "new_bonds_angstrom": {"Se10–O221": 2.22, "H214–O221": 0.98}, "broken_bonds_angstrom": {"O154–H214": 2.36}}]}}, {"charge": "−2", "formation_energy_eV": {"HSE06": 0.09, "HISS": 0.27, "r²SCAN": -0.44}, "in_HSE06": {"net_spin_moment_mu_B": 0, "atoms": [{"atom": "O221", "bonds_angstrom": {"H214": 0.959, "Al55": 1.719}, "bond_angles_degrees": [115.7], "iao_charge": -0.9}, {"atom": "Al55", "bonds_angstrom": {"O154": 1.709, "O221": 1.719, "O210": 1.781, "O136": 1.798}, "bond_angles_degrees": [103.8, 104.4, 104.4, 108.2, 115.0, 120.0], "iao_charge": 1.31, "iao_charge_in_the_clean_stack": 1.38}, {"atom": "O132", "bonds_angstrom": {"Al51": 1.742, "Al85": 1.83, "Al54": 1.835}, "bond_angles_degrees": [93.4, 123.5, 132.7], "iao_charge": -0.9, "iao_charge_in_the_clean_stack": -0.89}, {"atom": "Al63", "bonds_angstrom": {"O182": 1.707, "O156": 1.715, "O157": 1.843, "O152": 1.938}, "bond_angles_degrees": [98.1, 100.2, 100.4, 110.8, 119.1, 124.3], "iao_charge": 1.33, "iao_charge_in_the_clean_stack": 1.33}, {"atom": "O176", "bonds_angstrom": {"Al74": 1.746, "Al98": 1.873, "Al73": 1.904}, "bond_angles_degrees": [91.9, 93.0, 118.2], "iao_charge": -0.91, "iao_charge_in_the_clean_stack": -0.89}, {"atom": "Al74", "bonds_angstrom": {"O176": 1.746, "O197": 1.762, "O167": 1.783, "O152": 1.88}, "bond_angles_degrees": [88.3, 89.5, 96.2, 109.2, 123.6, 141.4], "iao_charge": 1.33, "iao_charge_in_the_clean_stack": 1.32}, {"atom": "O200", "bonds_angstrom": {"Al88": 1.701, "Al66": 1.704}, "bond_angles_degrees": [127.8], "iao_charge": -0.92, "iao_charge_in_the_clean_stack": -0.88}, {"atom": "Al85", "bonds_angstrom": {"O137": 1.724, "O203": 1.747, "O136": 1.766, "O132": 1.83}, "bond_angles_degrees": [87.1, 92.1, 104.1, 104.4, 126.7, 135.9], "iao_charge": 1.38, "iao_charge_in_the_clean_stack": 1.38}], "new_bonds_angstrom": {"Al55–O221": 1.72, "Al85–O132": 1.83, "Al98–O114": 1.98, "Al104–O175": 2.01, "H214–O221": 0.96}, "broken_bonds_angstrom": {"Al55–O132": 3.34, "Al63–O176": 2.41, "Al74–O200": 2.95, "Al85–O115": 2.91, "Al104–O138": 2.74, "O154–H214": 3.57}, "largest_move_of_a_host_atom_angstrom": {"within 5 Å": 3.07, "beyond": 0.72}, "included_correction_for_periodic_images_eV": 0.45, "near_atoms_angstrom": {"Se21": [0.39, 0.06, -1.36], "Al75": [0.21, -0.27, 2.65], "O128": [1.85, -0.25, 2.06], "O149": [-0.79, -1.67, 2.26], "O201": [-0.81, 1.11, 2.59], "Se10": [-2.87, 0.04, -1.4], "Se7": [-1.23, -2.8, -1.37], "W20": [-1.23, -0.91, -3.05], "H214": [-3.12, 0.81, 1.16], "Se24": [-1.24, 2.91, -1.4], "O221": [-2.95, 1.67, 0.75], "O180": [1.73, 2.41, 2.07], "W35": [0.42, 1.96, -3.02], "Se18": [2.05, -2.81, -1.34], "W32": [2.06, -0.9, -2.98], "Se36": [2.04, 2.92, -1.34], "Al108": [0.21, 2.68, 2.75], "Se33": [3.7, 0.06, -1.3], "Al73": [2.84, 1.22, 2.59], "Al98": [2.93, -1.49, 2.75], "O136": [-1.01, 3.71, 1.9], "Al55": [-2.64, 2.96, 1.84], "O210": [-2.99, 2.26, 3.44], "O157": [4.37, 1.91, 1.81], "O176": [4.13, -0.1, 3.1], "O203": [-0.93, -4.6, 2.28], "O167": [2.63, 1.28, 4.54], "O137": [0.69, 4.39, 3.62], "Al85": [-0.58, 5.19, 2.77], "O154": [-3.71, 4.28, 1.72], "Al54": [-2.68, -4.64, 3.14], "Al74": [4.23, 0.51, 4.73], "Al63": [5.96, 1.36, 2.54], "O156": [-6.46, -0.13, 2.18], "O132": [-1.9, 5.38, 4.02], "O182": [-6.24, 2.68, 2.13], "O152": [5.57, 1.78, 4.39], "O197": [5.28, -0.19, 5.96], "Al51": [-1.92, 5.19, 5.75], "Al88": [2.91, 0.14, 7.73], "Al66": [3.08, 3.11, 7.02], "O200": [3.74, 1.59, 7.43]}}, "change of HSE06's formation energy in a cell of twice the area, eV": 0.13, "higher_forms_without_the_electronic_search": {"HSE06": [{"eV_higher": 0.21, "net_spin_moment_mu_B": 0, "new_bonds_angstrom": {"Al65–O221": 1.73, "Al98–O114": 2.08, "Al106–O156": 1.81, "O148–H215": 1.04, "H214–O221": 0.97}, "broken_bonds_angstrom": {"Al93–O124": 2.58, "Al104–O138": 2.58, "Al106–O116": 3.14, "O154–H214": 3.1, "O199–H215": 1.44}}], "r²SCAN": [{"eV_higher": 0.1, "net_spin_moment_mu_B": 0, "new_bonds_angstrom": {"Al65–O221": 1.74, "Al98–O114": 2.08, "Al106–O156": 1.82, "O148–H215": 1.06, "H214–O221": 0.97}, "broken_bonds_angstrom": {"Al93–O124": 2.6, "Al104–O138": 2.54, "Al106–O116": 3.12, "O154–H214": 3.09, "O199–H215": 1.43}}, {"eV_higher": 0.44, "net_spin_moment_mu_B": 0, "new_bonds_angstrom": {"Al65–O221": 1.75, "Al98–O114": 2.08, "Al106–O156": 1.8, "H214–O221": 0.96}, "broken_bonds_angstrom": {"Al93–O124": 2.62, "Al104–O138": 2.44, "Al106–O116": 3.2, "O154–H214": 3.46}}, {"eV_higher": 0.5, "net_spin_moment_mu_B": 0, "new_bonds_angstrom": {"Al65–O221": 1.74, "Al98–O114": 2.07, "Al106–O156": 1.81, "O148–H215": 1.08, "H214–O221": 0.96}, "broken_bonds_angstrom": {"Al93–O124": 2.6, "Al104–O138": 2.46, "Al106–O116": 3.15, "O154–H214": 3.45, "O199–H215": 1.4}}, {"eV_higher": 1.69, "net_spin_moment_mu_B": 0, "new_bonds_angstrom": {"Al55–O221": 1.67, "Al85–O132": 1.84, "Al98–O114": 1.98, "Al104–O175": 1.99}, "broken_bonds_angstrom": {"Al55–O132": 3.6, "Al74–O200": 2.89, "Al85–O115": 2.84, "Al104–O138": 2.7}}]}}], "to_add_to_HSE06's_formation_energies_eV": {"with O from amorphous Al₂O₃ that is in equilibrium with the element Al": 5.04}, "charges_tried_and_not_held": {"HSE06": {"+1": "a hole lay in the stack's own filled states, wholly or in part"}, "r²SCAN": {"+1": "a hole lay in the stack's own filled states, wholly or in part"}}, "agreement_of_the_functionals": {"formation_energies_of_one_sign": "2 of 3"}, "run_times": ["r²SCAN relaxation in our DFT code (220 atoms): 133 s on 16 vCPUs (AMD EPYC).", "search of the defect's forms with the learned potential PET-MAD, 2 runs (221 atoms): 327 to 469 s each on 16 vCPUs (AMD EPYC, Intel Xeon).", "r²SCAN single point with a search for lower states in our DFT code (220 atoms): 331 s on 16 vCPUs (AMD EPYC).", "r²SCAN rough single points on the proposed forms in our DFT code, 6 runs (221 atoms): 93 to 204 s each on 16 vCPUs (AMD EPYC 9755, Intel Xeon 6975P-C, Intel Xeon Platinum 8124M).", "r²SCAN relaxation in our DFT code, 27 runs (220 to 221 atoms): 15 to 45 s each on one H100.", "relaxations with a learned potential, and not DFT, 5 runs (221 atoms): 7 to 23 s each on one shared H100.", "r²SCAN single point with a search for lower states in our DFT code, 4 runs (221 atoms): 15 to 20 s each on one H100.", "HSE06 relaxation in our DFT code, 2 runs (220 to 440 atoms): 34 to 50 s each on one H200.", "HSE06 single point with a search for lower states in our DFT code (220 atoms): 45 s on one H200.", "HSE06 relaxation in our DFT code, 11 runs (221 to 441 atoms): 22 to 674 s each on one H100.", "HSE06 single point with a search for lower states in our DFT code, 5 runs (221 atoms): 41 to 43 s each on one H100.", "HISS single point with a search for lower states in our DFT code, 4 runs (220 to 221 atoms): 62 to 72 s each on one H100.", "TASK single point with a search for lower states in our DFT code, 3 runs (221 atoms): 15 to 20 s each on one H100.", "TASK single point with a search for lower states in our DFT code (220 atoms): 304 s on 16 vCPUs (AMD EPYC)."]}